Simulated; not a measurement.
{"formula": "MgTe", "space_group": "P6_3/mmc", "property": "point defect", "of": {"defect": "Li on Mg's site"}, "method": {"name": "HSE06 supercell at one k-point, with the atoms held where r²SCAN+rVV10 left them after a search in PBEsol, and corrected for its size", "program": "VASP 6.6.1, with our DFT code for the band gap and the permittivities, and pydefect 0.10.1 for the correction", "known_error": "Only two deep acceptors' levels were checked, which were 0.06 and 0.13 eV deeper than measured."}, "notes": ["Charges from +1 to −1 were calculated, in a supercell of 48 atoms whose images lie 10.8 Å apart. There, at one mean-value k-point, away from Γ, VASP relaxed six defect structures with PBEsol, and then, with r²SCAN+rVV10, the best at each charge that the defect held. A relaxation stops, often at its first step in the second functional, once it is predicted to gain under 4 meV more in the first or 8 meV in the second, and that gain is counted. One that runs out of steps may have up to 50 meV left. The size correction (after Kumagai and Oba) uses a static permittivity of 16.5 to 19.9 by axis.", "Only the nearest neighbours are listed, so longer bonds may be left out.", "A shallow level's depth isn't the hybrid's own, since the model takes its mass and permittivity from the study in r²SCAN.", "The remaining notes are on the crystal's structure and ground state.", "The gap in r²SCAN+rVV10 is typically 20 to 30% too narrow, by our tests.", "With spin–orbit coupling a gap in r²SCAN+rVV10 is usually too narrow, so it needn't be nearer the real one than the gap without."], "caution": "Some of these results are doubtful; see the notes after them.", "values": {"host_band_gap_eV": 1.51, "stable_charges": [0, -1], "transition_levels": [{"charges": "0/-1", "above_valence_band_eV": 0.02, "below_conduction_band_eV": 1.49, "kind": "shallow acceptor"}]}, "structure": {"cell": {"a": 4.191, "c": 6.839}, "sites": [["Mg", "2a", 0, 0, 0], ["Te", "2c", "1/3", "2/3", 0.25]], "relaxed_in": "r²SCAN+rVV10", "starting_structure": "a calculated one from the Open Quantum Materials Database"}, "ground_state": {"method": "r²SCAN+rVV10", "program": "our DFT code", "energy_above_hull_meV_per_atom": 23, "magnetic_order": "none"}, "notes_on_the_results": {"notes": ["VASP then ran HSE06 on two of the defect's structures and on the perfect cell, with the atoms held. Those are the states that were stable in r²SCAN or might become so, and the hybrid hasn't tested any other charge. The valence-band top is the perfect cell's highest level, moved by r²SCAN's step from its k-point to the true top, and the gap of 1.5 eV is HSE06's by our DFT code. These values leave out spin–orbit coupling, which narrows the ground state's gap by 0.25 eV.", "As the Fermi level rises through the gap, the defect's charge goes from 0 to −1. (0/−1) is shallow: no deeper state of its hole was found, and a hydrogen-like model with a calculated band mass of 0.45 free-electron masses binds it by roughly 0.02 eV. No positive state was found to be stable in the gap.", "Counting from the valence-band top, the study from r²SCAN+rVV10's energies, in the same gap, has (0/−1) shallow, about 0.02 eV from the valence-band top by a hydrogen-like model.", "At a charge of −1, it has 6 Te at 2.97 to 3.00 Å and 2 Mg at 3.35 Å, where Mg had 6 Te at 2.96 Å and 2 Mg at 3.42 Å.", "In HSE06 some of the charge is in a band at a charge of 0, so that state is left out.", "These further numbers aren't settled. A state at a charge of 0 isn't counted, since some of the charge is in a band. If it is counted, then by HSE06's own states, at 0 and −1, (0/−1) lies 0.05 eV above the valence-band top. The energy of so spread a hole depends on the cell. At its one k-point, the perfect crystal's highest filled level lies 0.18 eV below the valence-band top, and the hole gains up to 0.10 eV by exchange with itself.", "The remaining notes are on the crystal's structure and ground state.", "The crystal lies 23 meV per atom above another structure of this formula, a measured one (COD 1538744) in space group P6_3mc."]}, "run_times": {"this_property": ["Our DFT code, r²SCAN single point, 2 runs (4 atoms): 4 s (144 k-points) and 6 s (486 k-points) on 4 vCPUs (AMD EPYC).", "Our DFT code, r²SCAN single point with band energies, 3 runs (4 atoms): from 3 s (144 k-points, bands at 21 k-points) to 7 s (144 k-points, bands at 65 k-points) on 4 vCPUs (AMD EPYC), summing to 15 s.", "Our DFT code, HSE06 single point with band energies (4 atoms, 196 k-points, bands at 2 k-points): 23 s on 16 vCPUs (AMD EPYC).", "Our DFT code, r²SCAN DFPT Γ-point phonons, permittivity and Born charges with their ground state (4 atoms, 196 k-points, 600-point k-mesh for the density and further k-points of its own for the field's response): 49 s on 4 vCPUs (AMD EPYC).", "pydefect, finite-size charge corrections, 6 runs: 2 to 4 s each on 4 vCPUs, summing to 15 s.", "Its runs, timed or not, include those on the perfect crystal, and the semilocal search for the defect's structures."]}}